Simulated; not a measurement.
{"material": "amorphous Si₅₄Al₂₈Ge₁₈ oxide", "family": "silicate glasses and oxynitrides", "design": {"base": "Si", "second": "Al", "second_percent": 28, "third": "Ge", "third_percent": 18, "fourth": null, "fourth_percent": 0, "nitrogen": 0}, "nominal_atomic_percent": {"Al": 9.79, "Ge": 6.29, "O": 65.03, "Si": 18.88}, "method": "One cell of this glass, which learned potentials quenched from the melt and DFT then relaxed. One cell's values scatter about the glass's. Springs kept the hot anions from pairing. So fast a quench leaves more disorder than a real glass has, and the composition may really crystallise or unmix. VASP then calculated the cells in r²SCAN+rVV10 at one k-point, without spin. A cell counts as relaxed if no force is over 0.15 eV/Å. A learned potential proposes how the ions follow a strain or a field, and directions in which it slides are pinned. That can leave one cell's modulus a fifth too high. The moduli are Voigt's averages, an upper bound. Neighbours are counted within 1.32 times the cation's usual distance to its three nearest anions, and their means are over the cations. The mean bond length averages each kind of bond's median. The formation energy is from the elements' crystals and molecules, whose runs had their own cutoff and k-meshes, with no correction. The electrons' responses are plain r²SCAN's. The spectrum is of independent electrons on a finer mesh, with the empty bands raised by HSE06's shift. Tauc's line is fitted where α is 30,000 to 200,000 per cm, and no gap is given where it ends well below the cells' lowest transitions. The index is at 633 nm, from ε∞ in a finite field, with that spectrum's dispersion.", "check_against_measurements": {"summary": "Against measurements on dense films and bulk glasses of oxides and oxynitrides, this method's mean error, and its root-mean-square error in a change, were: density 1% low and 5% (45 cases); Young's modulus 18% low and 21% (29 cases); index 1% high and 3% (34 cases); dielectric constant κ 3% low and 37% (76 cases); Tauc gap 13% low and 23% (31 cases, and 1 with no value). Over amorphous materials of all sorts, they were 1% high and 2% for 50 bond lengths, and 1% high and 13% for 53 coordination numbers. No formation energy or thermal conductivity was compared.", "properties": {"density": {"bar": "met", "least_change_taken_as_resolved": "12%"}, "Young's modulus": {"bar": "missed, with an error in a change of 21% (23% among films), against a bar of 11% and 64% for predicting no change", "least_change_taken_as_resolved": "26%"}, "refractive index": {"bar": "missed, with an error in a change of 4.1% among films, against a bar of 3.5% and 19% for predicting no change", "least_change_taken_as_resolved": "7%"}, "dielectric constant κ": {"bar": "missed, with an error in a change of 37% (45% among films), against a bar of 15% and 90% for predicting no change", "least_change_taken_as_resolved": "57%"}, "Tauc gap": {"bar": "missed, with an error in a change of 23%, against a bar of 9% and 39% for predicting no change", "least_change_taken_as_resolved": "26%"}, "mean bond length": {"bar": "missed, with an error in a change of 2.7% among films, against a bar of 2% and 22% for predicting no change", "least_change_taken_as_resolved": "4%"}, "mean coordination number": {"bar": "missed, with an error in a change of 13% (15% among films), against a bar of 10% and 69% for predicting no change", "least_change_taken_as_resolved": "17%"}}}, "atoms_in_the_cell": {"Al": 10, "Ge": 7, "O": 67, "Si": 19}, "density_g_per_cm3": 2.602, "youngs_modulus_gpa": 66.658, "mean_coordination": 4.083, "mean_bond_length_angstrom": 1.689, "formation_energy_ev_per_atom": -2.736, "static_dielectric_constant": 4.79, "refractive_index": 1.516, "tauc_gap_ev": 5.536, "bulk_modulus_gpa": 52.19, "shear_modulus_gpa": 25.894, "electronic_dielectric_constant": 2.269, "hse06_gap_between_levels_at_gamma_ev": 5.242, "failures": [], "structure_from_the_learned_potential": {"cubic_cell_side_angstrom": 11.508, "positions_angstrom": {"Al": [[2.025, 7.457, 3.888], [7.313, 3.016, 6.298], [11.405, 0.627, 9.881], [3.42, 5.678, 5.768], [6.034, 9.745, 7.438], [7.651, 7.617, 2.595], [3.545, 7.773, 8.006], [2.397, 7.746, 10.857], [5.917, 6.727, 6.085], [5.005, 0.392, 6.128]], "Ge": [[2.75, 4.982, 9.215], [11.505, 6.941, 1.267], [10.955, 9.429, 10.838], [6.239, 9.494, 4.63], [3.456, 3.457, 1.909], [0.194, 3.347, 9.379], [0.073, 1.872, 5.092]], "O": [[10.333, 2.42, 4.035], [10.442, 1.864, 8.987], [9.817, 9.111, 9.572], [2.292, 8.971, 7.852], [2.254, 9.119, 4.292], [7.575, 8.974, 3.74], [1.055, 0.792, 4.169], [2.844, 6.746, 9.363], [10.932, 11.109, 11.185], [9.61, 6.26, 7.695], [4.507, 4.7, 2.45], [4.827, 9.608, 3.641], [3.936, 8.466, 11.049], [4.91, 8.742, 8.589], [1.287, 2.567, 8.228], [10.752, 1.159, 6.431], [3.011, 10.928, 9.515], [10.508, 5.561, 0.974], [8.911, 6.669, 10.21], [7.368, 9.742, 8.502], [3.619, 2.302, 7.044], [6.08, 6.853, 2.541], [0.614, 11.065, 8.707], [10.461, 4.536, 9.34], [4.365, 6.535, 7.075], [3.307, 6.977, 2.802], [4.245, 2.648, 0.575], [3.103, 2.261, 3.137], [1.335, 4.554, 10.068], [4.921, 6.189, 4.71], [6.85, 5.62, 11.346], [1.858, 3.76, 1.181], [6.511, 8.011, 10.424], [8.863, 3.99, 2.509], [10.809, 8.463, 0.753], [3.652, 11.221, 5.333], [9.209, 8.804, 7.035], [3.742, 4.019, 5.298], [4.528, 1.532, 9.754], [10.275, 7.286, 5.395], [5.772, 8.521, 6.106], [5.965, 4.098, 6.803], [0.261, 7.051, 3.091], [8.334, 2.055, 7.291], [1.208, 9.033, 10.231], [7.887, 4.618, 9.097], [5.753, 1.961, 5.716], [7.65, 6.72, 6.114], [10.525, 4.952, 4.288], [1.531, 6.848, 0.508], [5.058, 11.308, 7.841], [8.209, 3.705, 5.026], [8.753, 3.819, 11.437], [10.846, 2.997, 1.192], [6.413, 10.822, 5.824], [2.528, 4.678, 7.463], [6.378, 3.088, 10.62], [9.408, 11.263, 8.131], [0.659, 2.106, 10.714], [2.014, 6.462, 5.276], [4.153, 4.173, 9.82], [1.268, 1.211, 1.553], [1.217, 3.062, 5.692], [8.052, 7.854, 0.931], [5.424, 10.55, 10.363], [2.935, 11.145, 2.789], [9.114, 6.808, 3.088]], "Si": [[9.234, 5.549, 9.067], [5.233, 8.926, 10.23], [8.947, 9.728, 8.33], [7.428, 4.288, 10.636], [1.798, 10.034, 8.935], [0.819, 2.559, 0.82], [9.431, 3.776, 4.014], [4.709, 6.239, 3.045], [4.755, 3.198, 6.195], [3.368, 10.231, 4.072], [7.605, 7.074, 11.151], [4.514, 11.489, 9.398], [10.369, 6.534, 3.992], [9.666, 1.252, 7.619], [9.114, 7.271, 6.528], [9.724, 4.152, 1.163], [2.165, 3.107, 6.986], [2.096, 0.984, 2.934], [4.79, 2.879, 10.594]]}}, "structure_relaxed_by_dft": {"cubic_cell_side_angstrom": 11.501, "positions_angstrom": {"Al": [[2.02, 7.45, 3.884], [7.312, 3.016, 6.301], [11.404, 0.631, 9.886], [3.409, 5.669, 5.782], [6.021, 9.748, 7.439], [7.66, 7.614, 2.591], [3.54, 7.775, 7.999], [2.39, 7.744, 10.849], [5.911, 6.719, 6.092], [4.998, 0.4, 6.131]], "Ge": [[2.758, 4.986, 9.203], [11.497, 6.923, 1.263], [10.947, 9.424, 10.839], [6.238, 9.48, 4.637], [3.45, 3.46, 1.92], [0.199, 3.342, 9.375], [0.073, 1.866, 5.086]], "O": [[10.329, 2.417, 4.025], [10.442, 1.864, 8.987], [9.803, 9.102, 9.575], [2.289, 8.97, 7.83], [2.237, 9.115, 4.28], [7.577, 8.964, 3.743], [1.065, 0.782, 4.172], [2.847, 6.752, 9.354], [10.924, 11.107, 11.186], [9.609, 6.248, 7.679], [4.507, 4.697, 2.466], [4.821, 9.575, 3.65], [3.927, 8.469, 11.045], [4.898, 8.75, 8.583], [1.296, 2.568, 8.22], [10.747, 1.168, 6.433], [2.997, 10.916, 9.507], [10.493, 5.551, 0.958], [8.9, 6.668, 10.192], [7.357, 9.743, 8.5], [3.625, 2.293, 7.033], [6.095, 6.842, 2.555], [0.602, 11.064, 8.701], [10.463, 4.539, 9.329], [4.363, 6.532, 7.079], [3.312, 6.979, 2.804], [4.227, 2.665, 0.571], [3.113, 2.253, 3.144], [1.346, 4.549, 10.06], [4.916, 6.183, 4.719], [6.845, 5.611, 11.327], [1.845, 3.773, 1.21], [6.501, 8.005, 10.409], [8.849, 3.988, 2.507], [10.8, 8.451, 0.764], [3.655, 11.219, 5.322], [9.194, 8.795, 7.037], [3.74, 4.015, 5.292], [4.49, 1.541, 9.745], [10.273, 7.287, 5.387], [5.768, 8.512, 6.114], [5.965, 4.103, 6.802], [0.272, 7.036, 3.089], [8.325, 2.056, 7.299], [1.201, 9.02, 10.214], [7.883, 4.608, 9.078], [5.768, 1.959, 5.715], [7.645, 6.71, 6.107], [10.525, 4.948, 4.279], [1.534, 6.835, 0.506], [5.048, 11.31, 7.839], [8.213, 3.712, 5.036], [8.747, 3.807, 11.421], [10.839, 2.991, 1.194], [6.401, 10.812, 5.828], [2.539, 4.679, 7.443], [6.372, 3.072, 10.608], [9.407, 11.252, 8.127], [0.666, 2.109, 10.714], [2.013, 6.461, 5.274], [4.17, 4.189, 9.805], [1.281, 1.212, 1.553], [1.221, 3.062, 5.676], [8.044, 7.853, 0.924], [5.415, 10.555, 10.357], [2.945, 11.13, 2.779], [9.126, 6.812, 3.075]], "Si": [[9.23, 5.543, 9.055], [5.226, 8.93, 10.226], [8.938, 9.723, 8.332], [7.422, 4.271, 10.618], [1.783, 10.025, 8.919], [0.823, 2.562, 0.827], [9.425, 3.772, 4.01], [4.715, 6.237, 3.053], [4.76, 3.196, 6.187], [3.365, 10.218, 4.067], [7.596, 7.068, 11.137], [4.495, 11.49, 9.394], [10.376, 6.532, 3.985], [9.659, 1.252, 7.624], [9.111, 7.265, 6.52], [9.712, 4.139, 1.158], [2.168, 3.105, 6.973], [2.105, 0.977, 2.935], [4.78, 2.882, 10.583]]}}, "run_times": ["melt and quench on the learned potential PET-MAD-S 1.6 (with VASP's single points, to correct its pressure), 6 runs (100 to 103 atoms): 5,729 to 6,332 s each on 4 vCPUs (AMD EPYC, Intel Xeon).", "r²SCAN+rVV10 relaxation in VASP, 6 runs (100 to 103 atoms): 476 to 1,027 s each on 16 vCPUs (AMD EPYC, Intel Xeon).", "r²SCAN response to a field in VASP, 4 runs (100 to 103 atoms): 1,448 to 2,061 s each on 16 vCPUs (AMD EPYC, Intel Xeon).", "r²SCAN+rVV10 force constants in VASP, 4 runs (100 to 103 atoms): 799 to 1,580 s each on 16 vCPUs (AMD EPYC).", "r²SCAN+rVV10 elastic constants in VASP, 6 runs (100 to 103 atoms): 1,508 to 4,132 s each on 16 vCPUs (AMD EPYC, Intel Xeon).", "HSE06 levels in VASP, 4 runs (100 to 103 atoms): 145 to 258 s each on 16 vCPUs (AMD EPYC, Intel Xeon).", "r²SCAN optical spectrum in VASP, 4 runs (100 to 103 atoms): 367 to 775 s each on 16 vCPUs (AMD EPYC).", "r²SCAN response to a field in VASP (again, by damped steps, as the Born charges had missed their sum rule) (100 atoms): 2,819 s on 16 vCPUs (AMD EPYC)."]}